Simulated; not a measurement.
{"formula": "Ta4Nb3Cr", "space_group": "P4/mmm", "property": "plasma frequency and Fermi velocity", "method": {"name": "r²SCAN", "program": "The DFT code and BoltzTraP2 26.3.1", "known_error": "In our tests on 28 metals, its plasma frequencies missed the measured ones by 13% in the median and were mostly too high, most of all in the magnets Fe and FeSn, at 1.7 and 2.6 times the measured."}, "notes": ["BoltzTraP2 interpolated the bands from 9266 irreducible k-points. The sums over the Fermi surface are at 300 K, without spin–orbit coupling. The plasma frequency is Drude's, unscreened. All electrons are taken to have one mean free path λ, which isn't calculated. Correlations that make electrons heavier are left out.", "These are the figures of the magnetic order that is given, and can change much with that order.", "The remaining notes are on the crystal's structure and ground state.", "r²SCAN puts the magnetic metals Cr, Fe and Co too low in energy beside many of their compounds, so one that has been made can seem unstable, most of all where that element is among its competing phases.", "r²SCAN can give a metal moments that are too large, or that the real one lacks, and can choose the wrong order."], "caution": "The crystal's structure or ground state is in some doubt; see the notes after the results.", "values": {"plasma_frequency_eV": 6.48, "rms_fermi_velocity_1e5_m_per_s": 4.84, "resistivity_times_mean_free_path_1e-16_ohm_m2": 6.0, "lowest_plasma_frequency_eV": 3.96, "highest_plasma_frequency_eV": 7.42, "resistivity_times_mean_free_path_along_best_axis_1e-16_ohm_m2": 4.56, "resistivity_times_mean_free_path_along_worst_axis_1e-16_ohm_m2": 16.3}, "structure": {"cell": {"a": 3.239, "c": 13.161}, "sites": [["Ta", "2g", 0, 0, 0.1293], ["Ta", "2g", 0, 0, 0.3865], ["Nb", "1c", 0.5, 0.5, 0], ["Nb", "2h", 0.5, 0.5, 0.2561], ["Cr", "1d", 0.5, 0.5, 0.5]], "relaxed_in": "r²SCAN", "starting_structure": "a calculated one from the Alexandria database"}, "ground_state": {"method": "r²SCAN", "program": "dft", "energy_above_hull_meV_per_atom": 60, "magnetic_order": "antiferromagnetic", "kind_of_order_is_decided_in_this_method": false}, "notes_on_the_results": {"notes": ["The plasma frequency is 7.42 eV in the ab plane and 3.96 along c, with a root mean square of 6.48. On their own k-mesh, these sums have 1.18 states per eV and atom at the Fermi level.", "The resistivity times λ is 4.56 × 10⁻¹⁶ Ω m² in the ab plane and 16.3 along c, with a harmonic mean of 6.00.", "The remaining notes are on the crystal's structure and ground state.", "The magnetic order is undecided, since the lowest states are too close to rank with confidence."]}, "run_times": {"this_property": ["r²SCAN single point with band energies, 43 runs (16 atoms, 324 k-points, spin-polarised): from 22 s (bands at 45 k-points) to 1.9 min (bands at 320 k-points) on 16 vCPUs (AMD EPYC), summing to 55 min.", "BoltzTraP2, band interpolation and Boltzmann transport, 5 runs (16 atoms): from 9 s (40 bands, 45 irreducible k-points) to 34 s (42 bands, 1,305 irreducible k-points) on 4 vCPUs (AMD EPYC), summing to 88 s.", "BoltzTraP2, band interpolation and Boltzmann transport, 2 runs (16 atoms, 42 bands): 2.0 min (3,364 irreducible k-points) and 15 min (9,266 irreducible k-points) on 32 vCPUs (AMD EPYC).", "Together these used 24 vCPU-hours."]}}